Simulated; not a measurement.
{"formula": "GaSe", "space_group": "P-6m2", "property": "point defect", "of": {"defect": "As on Se's site", "site": ["Se", "2i", "2/3", "1/3", 0.1478]}, "method": {"name": "DD-RSH-CAM supercell at one k-point, with the atoms held where r²SCAN+rVV10 left them after a search in PBEsol, and corrected for its size", "program": "VASP 6.6.1, with our DFT code for the band gap and the permittivities, and pydefect 0.10.1 for the correction", "known_error": "Four deep acceptors' levels were 0.4 to 1.2 eV deeper than measured."}, "notes": ["Only the nearest neighbours are listed, so longer bonds may be left out.", "The remaining notes are on the crystal's structure and ground state.", "The gap in r²SCAN+rVV10 is typically 20 to 30% too narrow, by our tests."], "caution": "Some of these results are doubtful; see the notes after them.", "structure": {"cell": {"a": 3.755, "c": 16.06}, "sites": [["Ga", "2g", 0, 0, 0.0757], ["Ga", "2h", "1/3", "2/3", 0.4243], ["Se", "2g", 0, 0, 0.3523], ["Se", "2i", "2/3", "1/3", 0.1478]], "relaxed_in": "r²SCAN+rVV10", "starting_structure": "a measured one from the Crystallography Open Database"}, "values": {"host_band_gap_eV": 2.21, "stable_charges": [0, -1], "transition_levels": [{"charges": "0/-1", "above_valence_band_eV": null, "below_conduction_band_eV": null}]}, "ground_state": {"method": "r²SCAN+rVV10", "program": "our DFT code", "energy_above_hull_meV_per_atom": 0, "magnetic_order": "none"}, "notes_on_the_results": {"notes": ["Charges from +1 to −1 were calculated, in a supercell of 56 atoms whose images lie 9.9 Å apart. There, at one mean-value k-point, away from Γ, VASP relaxed eight defect structures with PBEsol, and then, with r²SCAN+rVV10, the best at each charge that the defect held. A relaxation stops, often at its first step in the second functional, once it is predicted to gain under 4 meV more in the first or 8 meV in the second, and that gain is counted. One that runs out of steps may have up to 50 meV left. The size correction (after Kumagai and Oba) uses a static permittivity taken as 6.1 to 10.4 by axis. In our DFT code's perturbation theory with r²SCAN a polar vibration is too near zero in frequency to fix the permittivity, and that vibration is taken as real and very soft. Of two sites it is on the one that is lowest at a charge of −1, by 0.04 eV in PBEsol. Its other charges were started only there, and on another site its levels may differ.", "VASP then ran DD-RSH-CAM on three of the defect's structures and on the perfect cell, with the atoms held. Those are the states that were stable in r²SCAN or might become so, and the hybrid hasn't tested any other charge. The valence-band top is the perfect cell's highest level, moved by r²SCAN's step from its k-point to the true top, and the gap of 2.2 eV is DD-RSH-CAM's by our DFT code. DD-RSH-CAM's share of exact exchange falls from 100% at short range to 15% at long range, which is the inverse of the crystal's electronic permittivity, and is half way between at 0.4 Å.", "A carrier that is widely spread in r²SCAN isn't shown to be localised in the hybrid. In so small a cell its exchange with itself and the size correction then make its level too deep, so that isn't settled. In our tests such acceptors came out 0.15 to 0.35 eV deeper than measured.", "As the Fermi level rises through the gap, the defect's charge goes from 0 to −1. (0/−1) isn't settled, and came out 0.41 eV above the valence-band top and 1.80 eV below the conduction-band bottom. No positive state was found to be stable in the gap (though the crossing (+1/0) lies only 0.25 eV inside the valence band).", "Counting from the valence-band top, the study from r²SCAN+rVV10's energies, in HSE06's gap of 1.8 eV, has (0/−1) shallow, about 0.061 eV from the valence-band top by a hydrogen-like model.", "At a charge of −1, it has 3 Ga at 2.42 Å, where Se had 3 Ga at 2.46 Å. At a charge of 0, with one unpaired electron and 41% of the atoms' spin on one As, it has 3 Ga at 2.40 Å, where Se had 3 Ga at 2.46 Å."]}, "run_times": {"this_property": ["Our DFT code, r²SCAN DFPT permittivity and Born charges with their ground state (8 atoms, 128 k-points, 432-point k-mesh for the density and further k-points of its own for the field's response): 27 s on 16 vCPUs (AMD EPYC).", "Our DFT code, RPA@r²SCAN dielectric matrix at one q-point with its ground state (8 atoms, 4 k-points, 818 empty bands, 150 eV screening cutoff): 10 s on 16 vCPUs (AMD EPYC).", "Our DFT code, DD-RSH-CAM single point (8 atoms, 98 k-points): 42 s on 16 vCPUs (AMD EPYC).", "Our DFT code, DD-RSH-CAM's screened stand-in single point with band energies (8 atoms, 98 k-points, bands at 3 k-points): 71 s on 16 vCPUs (AMD EPYC).", "Our DFT code, r²SCAN single point, 2 runs (8 atoms): 8 s (72 k-points) and 13 s (300 k-points) on 4 vCPUs (AMD EPYC).", "Our DFT code, r²SCAN single point with band energies, 3 runs (8 atoms): from 9 s (128 k-points, bands at 4 k-points) to 17 s (72 k-points, bands at 56 k-points) on 4 vCPUs (AMD EPYC), summing to 36 s.", "Our DFT code, HSE06 single point with band energies (8 atoms, 98 k-points, bands at 3 k-points): 63 s on 16 vCPUs (AMD EPYC).", "Our DFT code, r²SCAN DFPT Γ-point phonons, permittivity and Born charges with their ground state (8 atoms, 128 k-points, 432-point k-mesh for the density and further k-points of its own for the field's response): 59 s on 16 vCPUs (AMD EPYC).", "pydefect, finite-size charge corrections, 9 runs: 2 to 3 s each on 4 vCPUs, summing to 21 s.", "Its runs, timed or not, include those on the perfect crystal, and the semilocal search for the defect's structures."]}}